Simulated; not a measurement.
{"formula": "ZrNbO4F", "space_group": "P222_1", "property": "Seebeck coefficient against doping and temperature", "of": {"carriers": "holes"}, "method": {"name": "Boltzmann equation at a constant relaxation time, on HSE06's bands with spin–orbit coupling, as our own script fitted them to its levels and r²SCAN's", "program": "The DFT code and BoltzTraP2 26.3.1", "known_error": "In our only tests with gaps over 1 eV in r²SCAN, on three oxides and TiCoSb, whose gaps reach 2.2 eV, it fell short of all 14 measured coefficients, typically by a third."}, "notes": ["BoltzTraP2 interpolated the bands from 201 k-points that symmetry leaves distinct, and misses further points near the edges by about 1 meV.", "Each mass is that of one parabolic band with as many holes and the same conductivity or Seebeck coefficient.", "The values without an axis are for grains of all orientations side by side.", "While one sign of carrier conducts, the coefficient depends on how the relaxation time changes with energy, and not on its length. The second set of values has scattering in proportion to the density of states, which in doped crystals missed measurements by more, nearly always falling short, and sometimes had the wrong sign.", "Doping only moves the Fermi level in the static crystal's bands, which is crude at 10²¹ per cm³. Phonon drag and polarons are left out, and whether the crystal can be so doped or so heated isn't calculated.", "The remaining notes are on the crystal's structure and ground state.", "In a wide-gap oxide of Ti, V, Nb, Ta, Mo or W, the gap in r²SCAN is typically 0 to 15% below the measured edge of absorption, by our tests."], "caution": "Some of these results are doubtful; see the notes after them.", "structure": {"cell": {"a": 4.147, "b": 6.215, "c": 7.241}, "sites": [["Zr", "2c", 0, 0.4548, 0.25], ["Nb", "2a", 0.9051, 0, 0], ["O", "2a", 0.4809, 0, 0], ["O", "2c", 0, 0.1103, 0.25], ["O", "4e", 0.0151, 0.3097, 0.5554], ["F", "2d", 0.5, 0.4361, 0.25]], "relaxed_in": "r²SCAN", "starting_structure": "a calculated one, made by putting other elements into a structure from the Materials Project or the Crystallography Open Database and relaxing it with the learned potential PET-OMat"}, "values": {"net_doping_per_cm3": [1e+18, 1e+19, 1e+20, 1e+21], "seebeck_coefficient_microvolt_per_K": {"300 K": [619, 421, 234, 103], "600 K": [737, 539, 344, 168], "900 K": [794, 596, 398, 210]}, "seebeck_coefficient_with_scattering_by_density_of_states_microvolt_per_K": {"300 K": [546, 349, 162, 50], "600 K": [654, 456, 263, 109], "900 K": [723, 525, 330, 155]}, "seebeck_coefficient_by_axis_microvolt_per_K": {"a": {"300 K": [636, 439, 252, 116], "600 K": [756, 558, 362, 180], "900 K": [808, 610, 412, 219]}, "b": {"300 K": [599, 402, 212, 79], "600 K": [707, 509, 314, 147], "900 K": [770, 571, 375, 191]}, "c": {"300 K": [651, 454, 270, 118], "600 K": [761, 563, 366, 176], "900 K": [807, 609, 411, 216]}}, "conductivity_over_relaxation_time_1e18_per_ohm_m_s": {"300 K": [0.015, 0.15, 1.4, 13], "600 K": [0.013, 0.13, 1.3, 13], "900 K": [0.012, 0.12, 1.2, 12]}, "conductivity_over_relaxation_time_by_axis_1e18_per_ohm_m_s": {"a": {"300 K": [0.018, 0.18, 1.8, 19], "600 K": [0.019, 0.19, 1.9, 19], "900 K": [0.019, 0.19, 1.9, 19]}, "b": {"300 K": [0.022, 0.22, 2.1, 14], "600 K": [0.016, 0.16, 1.6, 13], "900 K": [0.013, 0.13, 1.3, 12]}, "c": {"300 K": [0.0041, 0.042, 0.43, 5.5], "600 K": [0.0049, 0.049, 0.49, 5.2], "900 K": [0.0049, 0.049, 0.49, 4.9]}}, "fermi_level_below_the_valence_band_top_eV": {"300 K": [-0.12, -0.06, 0.01, 0.12], "600 K": [-0.3, -0.18, -0.06, 0.09], "900 K": [-0.51, -0.33, -0.15, 0.05]}, "conductivity_mass_in_electron_masses": {"300 K": [1.9, 1.9, 2.0, 2.1], "600 K": [2.1, 2.1, 2.1, 2.3], "900 K": [2.3, 2.3, 2.3, 2.4]}, "seebeck_mass_in_electron_masses": {"300 K": [2.6, 2.7, 2.8, 3.7], "600 K": [3.3, 3.3, 3.3, 3.6], "900 K": [3.4, 3.4, 3.4, 3.5]}, "highest_power_factor_over_relaxation_time_1e10_W_per_m_K2_s": {"300 K": 14, "600 K": 35, "900 K": 52}, "doping_at_that_power_factor_per_cm3": {"300 K": 1e+21, "600 K": 1e+21, "900 K": 1e+21}, "seebeck_coefficient_at_that_power_factor_microvolt_per_K": {"300 K": 103, "600 K": 168, "900 K": 210}, "gap_of_these_bands_eV": 4.69}, "ground_state": {"method": "r²SCAN", "program": "dft", "energy_above_hull_meV_per_atom": 37, "magnetic_order": "none"}, "notes_on_the_results": {"notes": ["The bands are r²SCAN's, corrected by a fit to HSE06's own levels at 40 k-points. Near the edges the fit misses a point that is left out of it by about 6 meV, on average.", "The bands have a gap of 4.69 eV, against a gap of 3.58 eV in r²SCAN with spin–orbit coupling.", "Within 0.3 eV of their top, the valence bands have maxima at the zone-boundary point k = (0.5, 0, 0) (one valley), at the zone-boundary point k = (0.5, 0, 0) (one valley, 0.07 eV lower), at the zone-boundary point k = (0.5, 0, 0.5) (one valley, 0.09 eV lower) and at a point near k = (0.5, 0, 0.22) (2 valleys, in one spin–orbit branch, 0.19 eV lower). Here k is in the reciprocal axes of the conventional cell. Valleys with a barrier of under 15 meV between them count as one. Where the coupling parts the spins, a valley that is named for a point may lie beside it.", "The highest power factor is sought among the dopings of 10¹⁷ to 10²¹ per cm³ that give the coefficient the carriers' own sign, and leave the Fermi level within 0.5 eV of the gap. At 300, 600 and 900 K it is still rising at one of those limits."]}, "run_times": {"this_property": ["r²SCAN+SOC single point with band energies, 6 runs (14 atoms, 48 k-points): from 9 s (bands at 10 k-points) to 41 s (bands at 75 k-points) on 16 vCPUs, summing to 2.0 min.", "Gaussian-process model of a hybrid's correction to the bands, 3 runs: 1 to 2 s each on 4 vCPUs (Intel Xeon), summing to 5 s.", "HSE06+SOC single point with band energies, 2 runs (14 atoms, 24 k-points, light settings): 77 s (bands at 12 k-points) and 4.9 min (bands at 18 k-points) on 16 vCPUs.", "BoltzTraP2, band interpolation and Boltzmann transport (14 atoms, 26 bands, 201 irreducible k-points): 8 s on 4 vCPUs (Intel Xeon).", "BoltzTraP2, band interpolation and search for valleys (14 atoms, 26 bands, 201 irreducible k-points): 3 s on 4 vCPUs (Intel Xeon).", "Together these used 2.2 vCPU-hours."]}}